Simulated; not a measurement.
{"formula": "V3O7", "space_group": "P2_1", "property": "band gap", "method": {"name": "HSE06, without phonons or spin–orbit coupling", "program": "dft", "known_error": "In our tests on seven magnetic oxides of Ti or V, HSE06's gap was 0.9 to 2.2 eV wider than the measured one."}, "notes": ["Those differ slightly, which adds to the error of any difference between the runs, and can by itself fail a check.", "The least direct gap is taken within one spin.", "HSE06 can hold up moments and open a false gap in a compound that is really a metal, as many with one d electron or a mixed valence are.", "Coordinates of k are in the reciprocal axes of the conventional cell.", "The remaining notes are on the crystal's structure and ground state.", "r²SCAN+U can choose the wrong magnetic order, or give one to a crystal that really has none.", "A U can give moments to a compound with one d electron that really has none, as it does the metal SrVO₃, and VO₂, whose ions really pair.", "With a U, an order of the d orbitals can distort a crystal far more than it really does."], "values": {"band_gap_eV": 1.72, "gap_type": "indirect", "valence_top_at": "zone-boundary point k = (0, 0, 0.5)", "conduction_bottom_at": "zone-boundary point k = (0.5, 0, 0)", "least_direct_gap_eV": 1.82, "least_direct_gap_at": "zone-boundary point k = (0.5, 0, 0)", "sizes_of_the_largest_moments_within_atomic_spheres_μB": {"V": 0.73}}, "structure": {"cell": {"a": 7.169, "b": 4.572, "c": 7.181, "beta": 118.55}, "sites": [["V", "2a", 0.0972, 0, 0.2326], ["V", "2a", 0.2281, 0.4839, 0.6229], ["V", "2a", 0.3676, 0.5142, 0.0828], ["O", "2a", 0.0349, 0.2057, 0.4062], ["O", "2a", 0.1191, 0.6891, 0.0314], ["O", "2a", 0.1665, 0.3004, 0.8236], ["O", "2a", 0.242, 0.7211, 0.4431], ["O", "2a", 0.2875, 0.2068, 0.2307], ["O", "2a", 0.4164, 0.7048, 0.887], ["O", "2a", 0.4603, 0.2123, 0.7105]], "relaxed_in": "r²SCAN+U (U = 1 eV on V)", "starting_structure": "a calculated one from the Open Quantum Materials Database"}, "ground_state": {"method": "r²SCAN+U", "program": "dft", "energy_above_hull_meV_per_atom": 58, "band_gap_eV": 0.56, "magnetic_order": "ferromagnetic"}, "notes_on_the_results": {"notes": ["Both edges belong to the majority spin.", "The remaining notes are on the crystal's structure and ground state.", "The crystal's relaxation began in space group P6_3 with 20 atoms in the primitive cell, and didn't keep that symmetry.", "Another structure of this formula, one from the Materials Project in space group C2/c, lies 57 meV per atom below the crystal."]}, "run_times": {"this_property": ["HSE06 single point with band energies (20 atoms, 45 k-points, bands at 9 k-points, spin-polarised): 2.4 min on 16 vCPUs (Intel Xeon).", "PBEsol+U single point (20 atoms, 12 k-points, spin-polarised): 16 s on 4 vCPUs (Intel Xeon).", "PBEsol+U single point (20 atoms, 12 k-points, spin-polarised): 15 s on 16 vCPUs (Intel Xeon).", "PBEsol+U search for the lowest filling of the orbitals (20 atoms, 12 k-points, spin-polarised, light settings): 56 s on 4 vCPUs (Intel Xeon).", "HSE06 single point with band energies (20 atoms, 45 k-points, bands at 9 k-points, spin-polarised): 6.5 min on 16 vCPUs (Intel Xeon).", "Together these used 2.5 vCPU-hours."]}}